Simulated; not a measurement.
{"material": "amorphous Zr₀.₇P₀.₃O₁.₃₁N₀.₅₆ on monolayer WSe₂", "family": "amorphous insulators on monolayer channels", "design": {"channel": "WSe2", "host": "Zr", "guest": "P", "share": 0.3, "nitrogen": 0.3}, "what": "one periodic stack of amorphous Zr₀.₇P₀.₃O₁.₃₁N₀.₅₆ and monolayer WSe₂, with two interfaces", "formula": "W12Zr30H8N25O59P13Se24", "method": "A stack is periodic, with one perfect trigonal prismatic sheet of 12 formula units between the two faces of a film of the insulator. The film was melted and quenched alone by the learned potential PET-MAD, with every mass set to 25 u, and four hydrogens on each face, which extra anions balance (two H₂O in an oxide). Restraints kept it within 21 Å, the anions apart, and each hydrogen on an anion near its face. That potential, with D3's dispersion, laid the sheet on the film and set the stack's height. Then r²SCAN+rVV10 relaxed its atoms for up to about eight steps at Γ, and r²SCAN at one other k-point lined up the sheet and the film's middle by the potentials at their atoms. The insulator's edges are medians over 6 cells of the glass alone, which PET-MAD quenched and r²SCAN relaxed. They are from PBE0 with 1/ε∞ of exact exchange, in one snapshot of PET-MAD's zero-point and 300 K vibrations. The sheet is cut from the 2H crystal, as r²SCAN+rVV10 relaxes that. Its edges are the free sheet's in HSE06, each moved as spin–orbit coupling moves r²SCAN's. The code is our DFT code, but for the crystal, the spin–orbit shifts and the glass's ε∞, which are VASP's.", "check_against_measurements": {"summary": "This method failed its check, against 20 barriers for holes by photoemission on MoS₂ and WS₂ of one or more layers. A change of insulator was 1.31 eV off (root mean square), where 0.5 was allowed and predicting no change gives 1.28. The values were 1.0 eV off, and the worst, one each of TiO₂ and ZnO, 2.5 eV. Three changes of channel on silica were 0.95 eV off, against 0.57. Six conduction edges by internal photoemission were from 0.4 eV too low to 1.4 eV too high. These figures are from before hydrogen was tethered to the anions in the melt. The channel's gap, which the barrier for electrons subtracts, is unchecked, as are the density, the permittivity and the bonds.", "properties": {}}, "caveats": ["The barriers rest on the dipoles of the film's faces, which the potential and the assumed amount of hydrogen set, and the standard errors leave that out. The potential feels no long-range field, and nothing keeps a film unpolarised. So a stack's barriers are for the film's middle, between faces whose own can differ by 2 eV. An insulator that is grown on a sheet may meet it quite differently, and its screening of the sheet's gap isn't included.", "A stack has a gap if r²SCAN gives it over 0.3 eV at its one k-point. The others are averaged in, and the mean is unsound if they are the majority.", "By our own rule, a cell is partly crystallised if its cations' strongest Bragg peak is over half a perfect crystal's. Glassy ones have 0.15 to 0.4 of it, and some lie between.", "The hybrid's gaps of these glasses can miss those of real films by about 2 eV either way. Silica's is 9.9 eV against a measured 8.9 (Afanas'ev and Stesmans, 2000).", "The quick quench leaves defects in some films, such as molecules of water, or silicon with under four anions."], "this_stack": {"electron_barrier_ev": 1.572, "hole_barrier_ev": 1.148, "r2scan_gap_at_one_k_point_ev": 0.01}, "mean_of_all_stacks": {"electron_barrier_ev": 0.914, "hole_barrier_ev": 1.806, "percent_with_a_gap": 75.0}, "partly_crystallised": false, "strongest_bragg_peak_of_the_cations": 0.267, "closest_pair_across_without_hydrogen": {"atoms": "Se–N", "angstrom": 2.98}, "hydrogens_on_no_anion": 0, "oxygens_with_two_or_more_hydrogens": 0, "quench_ps": 15.0, "structure_from_learned_potential": {"lattice_angstrom": [[11.424, 0.0, 0.0], [-5.712, 9.894, 0.0], [0.0, 0.0, 25.293]], "sites_fractional": [["W", 0.1852, 0.6768, 0.0533], ["Se", 0.8518, 0.3438, 0.9876], ["Se", 0.8547, 0.3455, 0.1197], ["W", 0.3515, 0.0103, 0.0539], ["Se", 0.0189, 0.6771, 0.9873], ["Se", 0.0191, 0.6781, 0.119], ["W", 0.1863, 0.178, 0.0525], ["Se", 0.8518, 0.8432, 0.9872], ["Se", 0.8529, 0.8444, 0.1192], ["W", 0.3519, 0.5094, 0.0534], ["Se", 0.0192, 0.1774, 0.9865], ["Se", 0.0187, 0.1781, 0.1171], ["W", 0.5193, 0.8431, 0.0546], ["Se", 0.1869, 0.5114, 0.9869], ["Se", 0.1852, 0.5099, 0.119], ["W", 0.5201, 0.3452, 0.053], ["Se", 0.1856, 0.0102, 0.9875], ["Se", 0.1847, 0.0116, 0.1191], ["W", 0.6859, 0.6771, 0.0536], ["Se", 0.3533, 0.3445, 0.9865], ["Se", 0.3528, 0.3427, 0.1184], ["W", 0.8528, 0.0101, 0.053], ["Se", 0.5186, 0.6766, 0.9884], ["Se", 0.5187, 0.6755, 0.1199], ["W", 0.6875, 0.1789, 0.0545], ["Se", 0.3536, 0.8432, 0.9888], ["Se", 0.3515, 0.8435, 0.1196], ["W", 0.8527, 0.5108, 0.0534], ["Se", 0.5206, 0.1775, 0.989], ["Se", 0.5189, 0.1782, 0.1194], ["W", 0.0187, 0.8442, 0.0532], ["Se", 0.6864, 0.5115, 0.9873], ["Se", 0.6861, 0.5105, 0.1192], ["W", 0.0197, 0.3451, 0.0524], ["Se", 0.6859, 0.0118, 0.9894], ["Se", 0.6873, 0.011, 0.1198], ["Zr", 0.4245, 0.508, 0.6609], ["P", 0.7673, 0.6562, 0.6847], ["O", 0.9387, 0.14, 0.5008], ["O", 0.7706, 0.8763, 0.4778], ["N", 0.7691, 0.3605, 0.4471], ["N", 0.0607, 0.1735, 0.2349], ["O", 0.0569, 0.129, 0.5917], ["N", 0.3714, 0.0289, 0.877], ["P", 0.4019, 0.0577, 0.7457], ["Zr", 0.051, 0.948, 0.3821], ["Zr", 0.1108, 0.312, 0.4657], ["O", 0.7031, 0.9653, 0.3672], ["O", 0.528, 0.6086, 0.4447], ["Zr", 0.3124, 0.4994, 0.7867], ["O", 0.9007, 0.695, 0.6543], ["N", 0.5492, 0.1395, 0.7722], ["O", 0.1832, 0.1376, 0.855], ["Zr", 0.188, 0.9637, 0.8221], ["O", 0.7678, 0.4682, 0.6089], ["O", 0.1625, 0.7877, 0.5195], ["O", 0.202, 0.371, 0.8562], ["N", 0.6517, 0.6124, 0.6403], ["O", 0.0512, 0.5163, 0.665], ["O", 0.9351, 0.2039, 0.4066], ["O", 0.71, 0.811, 0.8194], ["N", 0.3753, 0.0184, 0.488], ["N", 0.4908, 0.6038, 0.8339], ["N", 0.8452, 0.9667, 0.2849], ["N", 0.1477, 0.4523, 0.3994], ["Zr", 0.6627, 0.1222, 0.7081], ["O", 0.2243, 0.2677, 0.4113], ["N", 0.0256, 0.7827, 0.3306], ["O", 0.4771, 0.6923, 0.63], ["N", 0.3184, 0.9164, 0.779], ["Zr", 0.5109, 0.5274, 0.3008], ["O", 0.8335, 0.8506, 0.3764], ["O", 0.5604, 0.2463, 0.5727], ["P", 0.7495, 0.8827, 0.3333], ["O", 0.6846, 0.1519, 0.8694], ["Zr", 0.871, 0.457, 0.6883], ["O", 0.245, 0.2682, 0.512], ["Zr", 0.1532, 0.1226, 0.7103], ["O", 0.0033, 0.5709, 0.366], ["Zr", 0.6534, 0.6143, 0.785], ["O", 0.2962, 0.5494, 0.7066], ["N", 0.0033, 0.3348, 0.3104], ["P", 0.8714, 0.4201, 0.4975], ["O", 0.6568, 0.5722, 0.5189], ["O", 0.078, 0.7838, 0.8543], ["O", 0.4802, 0.3096, 0.4672], ["O", 0.7771, 0.579, 0.8278], ["O", 0.9964, 0.6047, 0.7488], ["O", 0.6681, 0.9696, 0.6758], ["P", 0.7072, 0.3155, 0.5952], ["Zr", 0.2477, 0.1991, 0.5944], ["O", 0.9963, 0.4119, 0.479], ["O", 0.376, 0.5407, 0.3513], ["Zr", 0.852, 0.2429, 0.8173], ["N", 0.7586, 0.7694, 0.7204], ["O", 0.4838, 0.5025, 0.7383], ["O", 0.0812, 0.103, 0.3288], ["Zr", 0.1862, 0.6476, 0.7165], ["O", 0.7691, 0.3806, 0.3374], ["O", 0.9596, 0.0783, 0.7044], ["N", 0.7358, 0.2624, 0.6477], ["P", 0.0149, 0.7251, 0.4925], ["Zr", 0.959, 0.5982, 0.825], ["O", 0.2931, 0.501, 0.488], ["Zr", 0.272, 0.1368, 0.462], ["Zr", 0.6678, 0.8156, 0.6431], ["O", 0.5397, 0.1503, 0.4044], ["O", 0.9447, 0.5532, 0.2489], ["O", 0.7286, 0.0541, 0.7788], ["O", 0.2018, 0.5874, 0.7916], ["O", 0.201, 0.2777, 0.7725], ["Zr", 0.5957, 0.1978, 0.4934], ["O", 0.4912, 0.8069, 0.7881], ["Zr", 0.8655, 0.9783, 0.7666], ["Zr", 0.3504, 0.6146, 0.4202], ["O", 0.6275, 0.7477, 0.3167], ["N", 0.5475, 0.8541, 0.8803], ["N", 0.3083, 0.3886, 0.2661], ["N", 0.7851, 0.3098, 0.542], ["N", 0.9738, 0.156, 0.8234], ["N", 0.1894, 0.0277, 0.5364], ["N", 0.3456, 0.9453, 0.5886], ["Zr", 0.9656, 0.9897, 0.5341], ["N", 0.0381, 0.7608, 0.4301], ["N", 0.2149, 0.0363, 0.6504], ["O", 0.8348, 0.3104, 0.7444], ["O", 0.2367, 0.7725, 0.3738], ["O", 0.4895, 0.3767, 0.3433], ["Zr", 0.7815, 0.0378, 0.4451], ["P", 0.5555, 0.7644, 0.8331], ["O", 0.6421, 0.0574, 0.4804], ["Zr", 0.4427, 0.4538, 0.5071], ["P", 0.2703, 0.946, 0.5376], ["O", 0.2533, 0.0216, 0.3939], ["O", 0.6897, 0.5642, 0.2727], ["O", 0.0558, 0.0252, 0.4521], ["Zr", 0.3954, 0.9548, 0.4141], ["O", 0.2677, 0.2972, 0.6662], ["O", 0.737, 0.5714, 0.3919], ["O", 0.3139, 0.1264, 0.7558], ["P", 0.0851, 0.7245, 0.3743], ["Zr", 0.9323, 0.3718, 0.3864], ["O", 0.7394, 0.5338, 0.7209], ["N", 0.9283, 0.7886, 0.514], ["O", 0.4365, 0.8111, 0.4314], ["Zr", 0.6231, 0.3594, 0.3885], ["Zr", 0.1958, 0.3488, 0.3446], ["O", 0.4109, 0.4176, 0.5841], ["P", 0.0022, 0.0471, 0.2741], ["Zr", 0.7305, 0.6923, 0.4507], ["P", 0.1356, 0.2303, 0.8304], ["N", 0.4378, 0.0455, 0.6845], ["Zr", 0.8479, 0.5781, 0.3088], ["P", 0.1957, 0.3128, 0.2215], ["O", 0.0452, 0.9691, 0.7731], ["O", 0.0551, 0.9536, 0.2499], ["O", 0.8091, 0.8512, 0.5859], ["P", 0.3009, 0.9586, 0.6477], ["Zr", 0.5057, 0.9828, 0.8258], ["O", 0.9247, 0.4222, 0.8534], ["O", 0.2248, 0.8139, 0.6721], ["N", 0.9232, 0.5733, 0.5154], ["Zr", 0.8033, 0.6553, 0.576], ["H", 0.049, 0.8828, 0.2747], ["H", 0.0184, 0.4091, 0.2842], ["H", 0.9386, 0.2465, 0.292], ["H", 0.0187, 0.6184, 0.228], ["H", 0.3411, 0.9726, 0.9107], ["H", 0.4129, 0.1267, 0.8888], ["H", 0.6116, 0.8761, 0.9108], ["H", 0.6716, 0.2158, 0.8895]]}, "structure_after_r2scan": {"lattice_angstrom": [[11.424, 0.0, 0.0], [-5.712, 9.894, 0.0], [0.0, 0.0, 25.293]], "sites_fractional": [["W", 0.2146, 0.6829, 0.0527], ["Se", 0.8801, 0.3498, 0.9866], ["Se", 0.882, 0.3504, 0.1194], ["W", 0.3799, 0.0167, 0.0533], ["Se", 0.0474, 0.6826, 0.9869], ["Se", 0.0479, 0.6835, 0.1187], ["W", 0.2152, 0.1843, 0.0522], ["Se", 0.88, 0.8486, 0.9861], ["Se", 0.8809, 0.8506, 0.1192], ["W", 0.3797, 0.5157, 0.0533], ["Se", 0.0481, 0.1836, 0.9854], ["Se", 0.0476, 0.1836, 0.1166], ["W", 0.5476, 0.8493, 0.0536], ["Se", 0.2149, 0.5167, 0.986], ["Se", 0.2126, 0.5154, 0.1191], ["W", 0.5481, 0.3507, 0.0527], ["Se", 0.2128, 0.0159, 0.987], ["Se", 0.2131, 0.0169, 0.1191], ["W", 0.715, 0.6829, 0.0533], ["Se", 0.3814, 0.3511, 0.986], ["Se", 0.3809, 0.3495, 0.119], ["W", 0.8807, 0.0156, 0.052], ["Se", 0.5473, 0.6821, 0.9876], ["Se", 0.5479, 0.6826, 0.1195], ["W", 0.7158, 0.1838, 0.0536], ["Se", 0.3809, 0.8496, 0.9877], ["Se", 0.3804, 0.8499, 0.1193], ["W", 0.8801, 0.516, 0.0532], ["Se", 0.5487, 0.1839, 0.9878], ["Se", 0.548, 0.1838, 0.1191], ["W", 0.0465, 0.8495, 0.0529], ["Se", 0.7144, 0.5165, 0.9865], ["Se", 0.7142, 0.5161, 0.1196], ["W", 0.0475, 0.3502, 0.052], ["Se", 0.7146, 0.0171, 0.9877], ["Se", 0.7158, 0.0163, 0.1194], ["Zr", 0.4179, 0.5054, 0.6626], ["P", 0.7607, 0.6526, 0.6855], ["O", 0.9333, 0.1417, 0.5018], ["O", 0.761, 0.8788, 0.4796], ["N", 0.7623, 0.364, 0.4467], ["N", 0.0514, 0.1742, 0.2343], ["O", 0.0495, 0.1248, 0.5944], ["N", 0.3691, 0.0224, 0.8738], ["P", 0.3905, 0.0452, 0.7441], ["Zr", 0.041, 0.9504, 0.3822], ["Zr", 0.1023, 0.3137, 0.4668], ["O", 0.6882, 0.9686, 0.3679], ["O", 0.5188, 0.61, 0.4456], ["Zr", 0.306, 0.4946, 0.7892], ["O", 0.8935, 0.6905, 0.655], ["N", 0.5387, 0.1289, 0.7692], ["O", 0.1771, 0.1296, 0.8549], ["Zr", 0.1805, 0.9561, 0.821], ["O", 0.7615, 0.4654, 0.6097], ["O", 0.1541, 0.7885, 0.5176], ["O", 0.1956, 0.3624, 0.8567], ["N", 0.6448, 0.6099, 0.6413], ["O", 0.0472, 0.5143, 0.6671], ["O", 0.9272, 0.2075, 0.4066], ["O", 0.7046, 0.8042, 0.8209], ["N", 0.3669, 0.0195, 0.4859], ["N", 0.4861, 0.596, 0.8368], ["N", 0.8332, 0.9736, 0.2863], ["N", 0.1411, 0.4557, 0.4002], ["Zr", 0.6661, 0.1236, 0.7087], ["O", 0.2129, 0.2671, 0.412], ["N", 0.0114, 0.785, 0.3302], ["O", 0.4678, 0.6894, 0.6329], ["N", 0.3087, 0.9017, 0.7754], ["Zr", 0.5021, 0.5308, 0.3015], ["O", 0.8231, 0.8591, 0.3782], ["O", 0.5543, 0.2432, 0.5736], ["P", 0.7374, 0.8874, 0.3347], ["O", 0.6757, 0.1459, 0.8688], ["Zr", 0.8666, 0.4565, 0.6887], ["O", 0.2355, 0.268, 0.5127], ["Zr", 0.1445, 0.1208, 0.7113], ["O", 0.9997, 0.5744, 0.3617], ["Zr", 0.6488, 0.6074, 0.7865], ["O", 0.2869, 0.5433, 0.7095], ["N", 0.9961, 0.3375, 0.3105], ["P", 0.8637, 0.4212, 0.4974], ["O", 0.6479, 0.5755, 0.5203], ["O", 0.0741, 0.7797, 0.8548], ["O", 0.4714, 0.3116, 0.4678], ["O", 0.7755, 0.5736, 0.8284], ["O", 0.9912, 0.6025, 0.7496], ["O", 0.667, 0.9647, 0.6807], ["P", 0.7018, 0.3132, 0.5952], ["Zr", 0.2407, 0.201, 0.5934], ["O", 0.9896, 0.4166, 0.4779], ["O", 0.3668, 0.5431, 0.3515], ["Zr", 0.8474, 0.2389, 0.8193], ["N", 0.7537, 0.7656, 0.722], ["O", 0.4763, 0.4983, 0.74], ["O", 0.071, 0.1044, 0.3288], ["Zr", 0.1821, 0.6462, 0.7195], ["O", 0.7602, 0.3848, 0.3371], ["O", 0.9538, 0.0796, 0.7064], ["N", 0.7333, 0.2599, 0.6474], ["P", 0.0067, 0.7251, 0.4911], ["Zr", 0.9567, 0.5922, 0.8265], ["O", 0.2841, 0.5003, 0.4891], ["Zr", 0.2637, 0.1386, 0.462], ["Zr", 0.6594, 0.8108, 0.6436], ["O", 0.5315, 0.1553, 0.4042], ["O", 0.9337, 0.5629, 0.2449], ["O", 0.719, 0.0483, 0.7819], ["O", 0.1922, 0.5804, 0.7947], ["O", 0.1932, 0.27, 0.7728], ["Zr", 0.5884, 0.1989, 0.4929], ["O", 0.4829, 0.7931, 0.7898], ["Zr", 0.8552, 0.9705, 0.7671], ["Zr", 0.3428, 0.6159, 0.4215], ["O", 0.6178, 0.7515, 0.3179], ["N", 0.5446, 0.851, 0.8811], ["N", 0.2985, 0.3885, 0.2658], ["N", 0.7785, 0.3099, 0.5414], ["N", 0.9664, 0.1482, 0.8243], ["N", 0.1834, 0.0279, 0.5374], ["N", 0.3386, 0.9376, 0.5855], ["Zr", 0.9561, 0.9877, 0.5348], ["N", 0.0295, 0.7584, 0.4288], ["N", 0.2168, 0.0356, 0.6493], ["O", 0.829, 0.3056, 0.7453], ["O", 0.2288, 0.7824, 0.3688], ["O", 0.4803, 0.3793, 0.3435], ["Zr", 0.7759, 0.041, 0.4452], ["P", 0.5506, 0.756, 0.8356], ["O", 0.6351, 0.0595, 0.4794], ["Zr", 0.4348, 0.4556, 0.5078], ["P", 0.2632, 0.9449, 0.5354], ["O", 0.2439, 0.0266, 0.3933], ["O", 0.6806, 0.5689, 0.2731], ["O", 0.0466, 0.0246, 0.4528], ["Zr", 0.3867, 0.9583, 0.4109], ["O", 0.2626, 0.2908, 0.6674], ["O", 0.7273, 0.5759, 0.3928], ["O", 0.3051, 0.1149, 0.7551], ["P", 0.0765, 0.7275, 0.3719], ["Zr", 0.9258, 0.3773, 0.387], ["O", 0.7328, 0.5303, 0.7219], ["N", 0.9192, 0.7879, 0.5128], ["O", 0.4186, 0.8109, 0.4323], ["Zr", 0.6157, 0.3631, 0.3882], ["Zr", 0.1864, 0.3513, 0.3457], ["O", 0.4007, 0.4169, 0.5851], ["P", 0.9899, 0.0483, 0.2746], ["Zr", 0.7219, 0.696, 0.4517], ["P", 0.1283, 0.2217, 0.8309], ["N", 0.4269, 0.038, 0.6817], ["Zr", 0.8398, 0.5805, 0.3069], ["P", 0.1936, 0.3037, 0.2208], ["O", 0.0359, 0.9636, 0.7733], ["O", 0.0383, 0.9527, 0.2499], ["O", 0.803, 0.8488, 0.5867], ["P", 0.2933, 0.9469, 0.6443], ["Zr", 0.5047, 0.9746, 0.8235], ["O", 0.9181, 0.4154, 0.8556], ["O", 0.2151, 0.8052, 0.6689], ["N", 0.9152, 0.5744, 0.5161], ["Zr", 0.7978, 0.6526, 0.5757], ["H", 0.0334, 0.8825, 0.2754], ["H", 0.0087, 0.409, 0.2833], ["H", 0.9291, 0.2473, 0.2938], ["H", 0.0143, 0.622, 0.2256], ["H", 0.3403, 0.9649, 0.9072], ["H", 0.4083, 0.1196, 0.8861], ["H", 0.6156, 0.883, 0.9097], ["H", 0.6589, 0.2071, 0.8893]]}, "definitions": "The barrier for holes is the channel's valence edge less the insulator's, and that for electrons is the insulator's conduction edge less the channel's. By our own rule, the glass's valence edge passes over one filled level for every 20 anions, which in oxides usually puts it 0.2 to 0.7 eV under the highest, and with nitrogen can put it further. Its conduction edge passes over up to as many empty levels that are spread over fewer than ten atoms.", "run_times": ["r²SCAN and HSE06 on the channel in our DFT code, 2 runs (3 to 12 atoms): 24 to 45 s each on 16 vCPUs (AMD EPYC, Intel Xeon).", "melt, quench and vibrations of the glass with PET-MAD, 6 runs (106 atoms): 2,125 to 3,042 s each on 4 vCPUs (AMD EPYC).", "r²SCAN relaxation of the glass in our DFT code, 6 runs (106 atoms): 198 to 1,381 s each on 16 vCPUs (AMD EPYC, Intel Xeon).", "levels of the glass in our DFT code, once with HSE06 and twice with dielectric-dependent PBE0, 6 runs (106 atoms): 187 to 373 s each on 16 vCPUs (AMD EPYC).", "melt and quench of the film with PET-MAD, 16 runs (135 atoms): 894 to 3,313 s each on 4 vCPUs (AMD EPYC, Intel Xeon).", "relaxation of the sheet on the film with PET-MAD and D3, 16 runs (171 atoms): 545 to 846 s each on 4 vCPUs (AMD EPYC).", "r²SCAN+rVV10 relaxation of the stack in our DFT code, 16 runs (171 atoms): 83 to 213 s each on 16 vCPUs (AMD EPYC, Intel Xeon)."]}